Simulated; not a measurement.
{"formula": "Sc2Al", "space_group": "P6_3/mmc", "property": "a calculation that gave no result", "of": "relaxed structure and ground state", "method": {"name": "B3LYP", "program": "dft", "in_general": "The crystal is relaxed with density functional theory in a plane-wave PAW code, using B3LYP, a hybrid functional that was fitted to molecules, with a fifth of exact exchange, with spin. DFT starts from a learned potential's guess (PET-MAD or PET-OMat) where that lies near the starting structure, and from the starting structure too where the guess goes far. A few collinear magnetic orders are tried wherever a moment survives, and the relaxation keeps the starting symmetry unless such an order lowers it. All this is at 0 K, for perfectly ordered crystals, without zero-point energy, spin–orbit coupling, a Hubbard U or long-range dispersion forces. Here r²SCAN relaxes each crystal first and searches its magnetic orders. B3LYP then relaxes it again on a coarser k-mesh, and its energy is corrected to the usual mesh by the change that r²SCAN shows between the two. In HSE06, where we tested it, that leaves an error of about 2 meV per atom in an insulator, and up to 20 in a metal. Where both functionals give a crystal no moments and a gap of over 0.15 eV, and r²SCAN shows that the coarser mesh displaces its structure, that is corrected in the same way."}, "notes": ["Its times may leave out other runs that it had begun."], "structure": {"relaxed_in": null, "starting_structure": "a calculated one from the Materials Project", "before_relaxation": {"space_group": "P6_3/mmc", "cell": {"a": 4.893, "c": 6.161}, "sites": [["Sc", "2a", 0, 0, 0], ["Sc", "2c", "1/3", "2/3", 0.25], ["Al", "2d", "1/3", "2/3", 0.75]]}}, "notes_on_the_results": {"notes": ["The electrons lost their state as the crystal relaxed in B3LYP."]}, "run_times": {"this_calculation": ["r²SCAN single point, 8 runs: from 5 s (6 atoms, 100 k-points, spin-polarised) to 41 s (12 atoms, 192 k-points, spin-polarised, light settings) on 4 vCPUs, summing to 1.8 min.", "r²SCAN single point, 2 runs (12 atoms, 192 k-points, spin-polarised, light settings): 7 to 11 s each on 16 vCPUs (AMD EPYC).", "r²SCAN relaxation (6 atoms, 384 k-points, spin-polarised, 4 steps): 9 s on 16 vCPUs (AMD EPYC).", "r²SCAN single point, 2 runs (6 atoms, 294 k-points, spin-polarised, light settings): 23 to 45 s each on 4 vCPUs (Intel Xeon).", "B3LYP single point, 3 runs (6 atoms, 100 k-points): from 34 s to 92 s (spin-polarised) on 16 vCPUs (AMD EPYC), summing to 3.0 min.", "B3LYP relaxation, 2 runs (6 atoms, 100 k-points, spin-polarised, 4 steps): 2.2 to 2.5 min each on 16 vCPUs (AMD EPYC).", "Together these used 2.4 vCPU-hours."]}}